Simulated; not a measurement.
{"formula": "YB4", "space_group": "P4/mbm", "property": "vacancy", "of": {"defect": "B vacancy", "site": ["B", "8j", 0.0385, 0.1757, 0.5], "charge": 0}, "method": {"name": "r²SCAN supercell, relaxed in a fixed cell", "program": "dft", "known_error": "In 25 pure metals the vacancy's energy was 0.3 eV from the measured one on average and up to 1.1 eV off; no alloy or metallic compound was checked, and of magnetic compounds only two oxides, whose O vacancies were 0.3 and 0.9 eV too high."}, "notes": ["It is in a supercell of 80 atoms that repeats every 10.0 Å.", "Its cell was run without spin, so no moment was looked for.", "In the compound the chemical potential of B is at most its element's, and wherever it is lower, the vacancy costs less by as much.", "An element's sites are numbered in the order in which the structure lists them."], "values": {"formation_energy_with_its_atom_put_in_its_element_eV": 2.91, "the_same_with_no_atom_moved_eV": 3.27, "element_as": "α-rhombohedral B (space group R-3m)", "change_of_net_moment_muB": null}, "structure": {"cell": {"a": 7.103, "c": 4.018}, "sites": [["Y", "4g", 0.182, 0.682, 0], ["B", "4e", 0, 0, 0.2032], ["B", "4h", 0.4127, 0.9127, 0.5], ["B", "8j", 0.0385, 0.1757, 0.5]], "relaxed_in": "r²SCAN", "starting_structure": "a calculated one from the Materials Project"}, "ground_state": {"method": "r²SCAN", "program": "dft", "energy_above_hull_meV_per_atom": 0, "magnetic_order": "none"}, "notes_on_the_results": {"notes": ["Of the sites that DFT relaxed, the cheapest is B3.", "Relaxing moves the nearest atoms: 5 B by between 0.07 Å inwards and 0.25 Å outwards.", "A learned potential (PET-OMat) gave DFT its first guesses, and found no other low minimum by pushing the atoms around this vacancy. Also relaxed: B1, 0.15 eV higher (its largest move is B's 0.11 Å). A further site was relaxed only with that potential, which puts B2 higher, though it can misrank them."]}, "run_times": {"this_property": ["The learned potential PET-OMat, relaxations of a supercell with a vacancy (79 atoms, 3 defect positions): 36 s on 16 vCPUs (Intel Xeon).", "r²SCAN relaxation in a fixed cell, 3 runs (3×3×3 k-mesh): from 67 s (80 atoms, 3 steps) to 1.9 min (79 atoms, 7 steps) on 16 vCPUs, summing to 4.4 min.", "r²SCAN single point, 5 runs: from 5 s (20 atoms, 800 k-points) to 1.9 min (79 atoms, 200 k-points) on 16 vCPUs, summing to 3.3 min.", "r²SCAN single point (20 atoms, 108 k-points): 6 s on 4 vCPUs (AMD EPYC).", "Together these used 2.2 vCPU-hours.", "Its runs, timed or not, include those on the perfect crystal, but not any shared ones behind its element's energy."]}}